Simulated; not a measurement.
{"subject": "Segregation of Cl in place of Ni to the (011) twin boundary of NiSi (MnP type)", "series": ["Guests in place of Ni at the (011) twin boundary of NiSi (MnP type), in which the guest changes", "Cl in place of Ni at the grain boundaries of NiSi (MnP type), in which the boundary changes"], "method": "Plane-wave PAW r²SCAN, at a cutoff of 480 eV, with no spin–orbit coupling, zero-point energy or entropy. The periodic cell has 160 sites and one guest for every 0.66 nm² of the boundary, 8.3 Å from its images. Its size is fixed, and its second boundary, whose atoms are held, is 14.4 Å away. The learned potential PET-MAD proposed forms at the boundary from 48 starts. r²SCAN relaxed 9 of those forms, mostly the likeliest to be lowest. The perfect crystal, in a cell of 96 sites, was searched likewise. Throughout, the perfect crystal included, the guest replaces one Ni atom. It may prefer another sort of site, which isn't compared here. A guest beside a vacancy wasn't tried, and a large one may lie lower there. Relaxations ran to 0.015 eV/Å, looser than the program's default, on 6 k-points with a Gaussian smearing of 0.25 eV. Each energy is a single point on 31 k-points, at a smearing of 0.15 eV, with a search for lower electronic states, extrapolated to no smearing. In those the program solves a few k-points and interpolates to the rest, which isn't its default, and the search's trials take a coarser mesh. The other cells' meshes are about as dense. The other methods are such single points on r²SCAN's lowest structures, scaled to their own volume of NiSi: PBEsol (390 eV, lengths × 0.9978) and RPBE (390 eV, lengths × 1.0162). Neighbours are an element's atoms up to 1.25 times as far as its nearest. A segregation energy is a form's energy less that of the guest's lowest form in the perfect crystal, so a negative one means that the boundary binds it. Whether the guest would dissolve or precipitate isn't tested.", "known_errors": "In our tests on 6 cases in conducting compounds, twice the area moved the lowest segregation energy by 0.03 eV on average (3% of the mean size, and at most 0.05 eV), and the change in the work of separation by 0.02 eV on average (2% of the mean size, and at most 0.03 eV). Harder searches on other potentials found a form over 0.05 eV lower, in the bulk or at the boundary, in 1 of 20 random cases, and on the faces in 1 of 20. The wider cells were of NiAl, RuAl and TiN, the searches were in those, ZrN and TaN, and neither had a silicide or an antisite.", "lab_check": "Too few measurements could be compared to pass or fail our segregation energies in conducting compounds. Against the only one, a loosely measured free energy in NiAl, r²SCAN bound the guest too strongly, by 438% of the measured size.", "clean_boundary": {"method": "r²SCAN", "crystal": "MnP type", "disorientation_deg": 62.13, "energy_J_m2": 0.279, "excess_volume_A": 0.04, "work_of_separation_J_m2": 3.16, "roomiest_hole_radius_A": 1.95, "roomiest_hole_radius_in_the_bulk_A": 1.93, "repeat_in_coincidence_cells": 1, "found_by": "A search of 854 trials on interatomic potentials, ranked by the learned PET-MAD, varied the grains' slide, the boundary's number of atoms and its repeat, at the crystal's composition. r²SCAN relaxed the lowest candidates, and this is the lowest of those that ended soundly, or the simplest that ties with it."}, "in_the_perfect_crystal": [{"form": "in place of Ni", "r²SCAN": {"site_without_the_guest": {"neighbours": "6 Si at a mean 2.34 Å and 4 Ni at a mean 2.67 Å", "Voronoi_volume_A3": 11.5}, "guest_off_that_site_A": 0.72, "guest_to_neighbours_A": {"Ni": [2.16], "Si": [2.28, 2.28, 2.74]}, "guest_Voronoi_volume_A3": 15.2, "largest_move_of_the_host_A": 0.9, "guest_Bader_charge_e": -0.89}}], "at_the_boundary": [{"form": "in place of Ni, 0.2 Å from the plane (the roomiest site)", "such_places_per_nm2": 6.02, "r²SCAN": {"site_without_the_guest": {"neighbours": "6 Si at a mean 2.39 Å and 5 Ni at a mean 2.74 Å", "Voronoi_volume_A3": 12.0}, "guest_off_that_site_A": 0.9, "guest_to_neighbours_A": {"Ni": [2.17], "Si": [2.2, 2.35, 2.69]}, "guest_Voronoi_volume_A3": 15.0, "largest_move_of_the_host_A": 0.76, "guest_Bader_charge_e": -0.86, "segregation_energy_eV": -0.72}}, {"form": "in place of Ni, 2.6 Å from the plane", "such_places_per_nm2": 12.05, "r²SCAN": {"site_without_the_guest": {"neighbours": "6 Si at a mean 2.33 Å and 4 Ni at a mean 2.68 Å", "Voronoi_volume_A3": 11.5}, "guest_off_that_site_A": 0.86, "guest_to_neighbours_A": {"Ni": [2.17], "Si": [2.21, 2.32, 2.6]}, "guest_Voronoi_volume_A3": 15.1, "largest_move_of_the_host_A": 0.67, "guest_Bader_charge_e": -0.89, "segregation_energy_eV": -0.32}}, {"form": "in place of Ni, 2.8 Å from the plane", "such_places_per_nm2": 12.05, "r²SCAN": {"site_without_the_guest": {"neighbours": "6 Si at a mean 2.33 Å and 5 Ni at a mean 2.80 Å", "Voronoi_volume_A3": 11.6}, "guest_off_that_site_A": 0.74, "guest_to_neighbours_A": {"Ni": [2.15], "Si": [2.31, 2.34, 2.34, 2.84]}, "guest_Voronoi_volume_A3": 14.8, "largest_move_of_the_host_A": 0.73, "guest_Bader_charge_e": -0.93, "segregation_energy_eV": -0.24}}, {"form": "in place of Ni, 0.3 Å from the plane (the tightest site)", "such_places_per_nm2": 6.02, "r²SCAN": {"site_without_the_guest": {"neighbours": "6 Si at a mean 2.30 Å and 5 Ni at a mean 2.80 Å", "Voronoi_volume_A3": 11.2}, "guest_off_that_site_A": 0.91, "guest_to_neighbours_A": {"Ni": [2.15], "Si": [2.19, 2.48, 2.57, 2.6]}, "guest_Voronoi_volume_A3": 14.7, "largest_move_of_the_host_A": 0.57, "guest_Bader_charge_e": -0.88, "segregation_energy_eV": -0.04}}], "lowest_form": {"segregation_energy_eV": {"r²SCAN": -0.72, "PBEsol": -0.81, "RPBE": -0.71}, "agreement": "The methods agree on the sign. In r²SCAN, PBEsol and RPBE the boundary binds the guest. They span 0.10 eV, or 12% of the largest."}, "cohesion": {"method": "The cell is parted at the weakest cut that was found for the clean boundary (others may be as weak) by 13 Å of vacuum, with a dipole correction, and relaxed. The change in the work of separation is the guest's energy on the faces less that in its lowest form at the boundary (Rice and Wang's measure), so a positive one strengthens it and a negative one embrittles it. This is ideal brittle parting, with no plasticity, and it matters only as far as the guest gathers there. r²SCAN relaxed 2 of the potential's forms on the faces.", "lab_check": "Too few measurements could be compared to pass or fail our changes to cohesion in conducting compounds. r²SCAN had the right sign for 0 of 2 guests that mechanical tests find to strengthen NiAl's boundaries, or for 2 of 2 with the guest left where the cut finds it. No other compound was checked.", "doubts": ["Some of these results are doubtful; see the notes after them."], "with_the_guest_in_its_lowest_form_on_or_just_under_either_face": {"form": "2.0 Å beyond the outermost plane of a face that ends in Si, with one Ni site left empty 3.5 Å away", "r²SCAN": {"site_without_the_guest": {"neighbours": "5 Si at a mean 2.30 Å and 4 Ni at a mean 2.67 Å"}, "guest_off_that_site_A": 3.53, "guest_to_neighbours_A": {"Si": [2.07]}, "largest_move_of_the_host_A": 0.31, "guest_Bader_charge_e": -0.77, "change_in_work_function_eV": 0.2, "segregation_energy_eV": -5.81}, "change_in_work_of_separation_eV_per_guest": {"r²SCAN": -5.09, "PBEsol": -4.61, "RPBE": -4.77}, "at_this_coverage": {"r²SCAN": {"J_m2": -1.23, "percent_of_the_clean_work": -38.9}}, "agreement": "The methods agree on the sign. In r²SCAN, PBEsol and RPBE it lowers the work of this parting, which may not be the easiest. They span 0.48 eV, or 9% of the largest."}, "with_the_guest_left_where_that_cut_finds_it": "the same form", "notes_on_the_results": {"doubts": ["A form on the faces that relaxed about 0.2 eV lower isn't counted, since in it the guest and another defect lie apart."]}}, "structure": {"about": "The lowest form at the boundary, relaxed in r²SCAN, in Å, from the guest outwards. The boundary is normal to z.", "cell": [[5.111, 6.496, 0.0], [-5.111, 6.496, 0.0], [0.0, 0.0, 28.746]], "atoms": "Cl 0.00 0.00 0.00; Ni 2.15 0.12 0.27; Si 0.80 -1.77 -1.04; Si -1.47 -1.31 1.28; Si 1.26 2.19 -0.93; Si 1.28 0.53 2.39; Si -2.10 0.52 -1.93; Si -1.99 1.87 1.18; Ni -3.02 0.06 0.15; Ni -0.49 -0.90 -2.96; Ni -0.40 1.84 -2.63; Ni -0.43 -3.25 0.20; Ni -0.45 3.35 0.15; Ni -0.42 -0.83 3.28; Ni 2.13 -2.66 0.55; Ni -0.47 1.81 2.97; Si 0.50 -2.69 2.20; Si 3.05 0.45 -1.81; Si -1.45 -2.77 -1.77; Ni 2.09 -1.45 -2.78; Si 2.95 2.05 1.16; Ni -2.99 -2.52 0.13; Si 1.17 0.45 -3.74; Ni 2.21 -1.45 2.96; Si 3.81 -1.22 1.19; Ni -3.07 -1.45 -2.56; Si 0.54 3.73 2.15; Ni 2.16 2.37 -2.99; Si -1.44 3.74 -1.81; Ni -2.98 -1.46 3.03; Si -3.97 0.48 2.14; Si -2.09 0.49 4.05; Ni 2.10 2.43 3.33; Si 0.44 -2.83 -3.75; Si 1.28 -4.51 -0.74; Ni -2.99 2.40 -2.94; Ni -3.03 2.41 3.22; Si -1.33 -2.78 4.08; Si 3.10 0.47 4.09; Si -2.08 -1.18 -4.66; Si 0.48 3.70 -3.75; Si 1.20 -1.16 5.02; Si -1.36 2.09 -4.69; Ni -0.41 -4.68 -2.54; Si 0.40 5.31 -0.80; Si -3.95 0.45 -3.71; Si 0.48 2.10 5.05; Ni -0.49 -4.65 2.88; Ni -0.42 0.13 -5.48; Si -1.34 3.69 4.07; Si 3.06 -1.15 -4.77; Ni -0.48 0.14 5.79; Ni -0.44 -5.80 0.21; Ni 2.16 0.74 -5.83; Ni -0.49 5.63 -2.93; Ni -0.49 -2.54 -5.82; Si -3.92 -1.16 5.07; Ni -0.38 5.62 3.29; Ni 2.09 0.72 6.15; Ni -2.96 0.71 -5.79; Si -1.35 -4.43 -4.67; Ni 2.07 -3.11 -5.46; Ni -0.39 -2.53 6.16; Si 0.49 -4.42 4.98; Ni 2.08 3.38 -5.47; Si 1.19 -1.22 -6.58; Ni -3.04 0.73 6.15; Si 0.47 2.02 -6.59; Ni 2.15 -3.11 5.79; Ni 2.17 3.40 5.81; Ni -0.47 3.97 -5.84; Ni 4.73 0.14 -5.49; Si -2.07 -1.21 6.92; Si -1.36 2.03 6.91; Ni -0.40 3.97 6.17; Ni 4.64 0.15 5.82; Si 3.03 -1.22 6.91; Si -1.36 0.40 -7.55; Si -3.89 -1.23 -6.58; Si 0.48 0.40 7.87; Si 0.49 -4.47 -6.58; Si -2.08 -2.85 -7.55; Si -1.35 -4.47 6.92; Si 3.76 0.41 -7.56; Si 1.21 -2.85 7.88; Ni -0.40 -1.54 -8.32; Si -2.09 3.66 -7.54; Ni 2.08 1.70 -8.32; Si 1.21 3.66 7.88; Ni -0.47 -1.54 8.65; Ni -0.48 2.29 -8.65; Ni 2.15 -0.96 -8.65; Ni -3.03 1.71 -8.31; Ni 2.16 1.70 8.65; Si -4.63 0.40 7.89; Ni -2.96 -0.96 -8.65; Ni 2.08 -0.96 8.98; Ni -0.40 2.29 8.98; Ni -2.95 1.70 8.65; Si 0.47 0.34 -9.44; Ni -3.02 -0.96 8.99; Ni -0.47 -4.20 -8.65; Ni -0.40 4.95 -8.32; Si -1.34 0.34 9.77; Ni -0.40 -4.20 8.98; Si 1.21 -2.90 -9.44; Ni -0.47 4.95 8.66; Si 1.21 3.59 -9.44; Si -2.08 -2.91 9.77; Si 3.77 0.34 9.77; Si -4.64 0.34 -9.44; Si -1.37 -1.29 -10.39; Si -2.09 3.59 9.77; Si -2.06 1.95 -10.39; Si 0.50 -1.29 10.72; Si 1.19 1.95 10.72; Si 3.05 1.95 -10.39; Si 3.74 -1.29 -10.39; Ni 2.08 0.02 -11.15; Ni -3.03 0.02 -11.15; Ni -0.50 0.58 -11.54; Ni -0.40 -3.22 -11.15; Ni -0.40 3.27 -11.15; Ni 2.16 0.02 11.48; Si 1.19 -4.54 10.72; Ni -2.95 0.02 11.48; Ni -0.37 0.58 11.87; Si 0.50 5.20 10.72; Ni -0.47 -3.22 11.48; Ni -0.47 3.27 11.48; Ni 2.18 -2.67 -11.54; Ni -2.93 -2.67 -11.54; Si 0.55 -1.35 -12.25; Ni 2.06 -2.67 11.87; Ni 4.61 0.57 -11.54; Si 1.13 1.90 -12.25; Ni 2.06 3.82 11.87; Si -1.42 -1.35 12.58; Si -2.00 1.90 12.58; Si 3.11 1.90 12.58; Si 1.13 -4.59 -12.25; Si 3.69 -1.35 12.58; Ni -0.38 -5.92 11.87; Si 0.55 5.15 -12.25; Si -2.11 0.37 -13.26; Si 3.00 0.37 -13.26; Si -1.31 -2.87 -13.26; Si 1.24 0.37 13.59; Si -1.31 3.62 -13.26; Si 0.44 -2.87 13.59; Si 0.44 3.62 13.59; Si -3.87 0.37 13.59; Ni -0.44 -0.90 -14.21; Ni -0.44 1.70 -14.21; Ni 2.12 -1.55 -14.21; Ni 2.12 2.34 -14.21; Ni -2.99 -1.55 -14.21; Ni -2.99 2.34 -14.21; Ni -0.44 -4.80 -14.21; Ni -0.44 5.59 -14.21"}, "run_times": ["relaxations with the learned potential PET-MAD, which propose the guest's sites, 3 runs (96 to 160 atoms): 168 to 372 s each on 16 vCPUs (AMD EPYC).", "r²SCAN relaxation, 24 runs (96 to 160 atoms): 98 to 598 s each on 8 vCPUs (AMD EPYC, Intel Xeon).", "r²SCAN single point, with a search for lower electronic states, in the DFT code, 2 runs (96 atoms): 336 to 508 s each on 8 vCPUs (AMD EPYC).", "PBEsol stresses of the perfect crystal, for its lattice, in the DFT code (8 atoms): 54 s on 16 vCPUs (AMD EPYC).", "PBEsol single point, with a search for lower electronic states, in the DFT code, 2 runs (96 atoms): 228 to 244 s each on 8 vCPUs (AMD EPYC).", "RPBE stresses of the perfect crystal, for its lattice, in the DFT code (8 atoms): 49 s on 16 vCPUs (AMD EPYC).", "RPBE single point, with a search for lower electronic states, in the DFT code, 2 runs (96 atoms): 263 to 277 s each on 8 vCPUs (AMD EPYC).", "r²SCAN single point, with a search for lower electronic states, in the DFT code, 7 runs (160 atoms): 39 to 84 s each on one H200.", "PBEsol single point, with a search for lower electronic states, in the DFT code (160 atoms): 597 s on 16 vCPUs (Intel Xeon).", "PBEsol single point, with a search for lower electronic states, in the DFT code, 3 runs (160 atoms): 21 to 30 s each on one H200.", "RPBE single point, with a search for lower electronic states, in the DFT code (160 atoms): 441 s on 16 vCPUs (Intel Xeon).", "RPBE single point, with a search for lower electronic states, in the DFT code, 3 runs (160 atoms): 26 to 37 s each on one H200.", "r²SCAN relaxation (160 atoms): 13 s on one H200.", "r²SCAN relaxation, 3 runs (160 atoms): 293 to 1,300 s each on 16 vCPUs (AMD EPYC, Intel Xeon)."]}